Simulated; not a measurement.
{"formula": "TiZnAl", "space_group": "P-6m2", "property": "relaxed structure and formation energy", "method": {"name": "r²SCAN", "program": "dft", "known_error": "On alloys and other crystals with few anions or none in our tests, it missed measured formation enthalpies by 0.05 eV per atom and volumes by 1.5% on average. Its competing phases and elements may have used any of our builds. Put on one zero, their energies agreed within 0.13 meV per atom in nine of ten, but about one magnetic run in fifty ended in another state."}, "notes": ["A learned potential took the relaxation's first steps, and DFT finished it. No distortion of lower symmetry was looked for, except any that an order of spins or orbitals brings, so the crystal may be unstable against one.", "The hull is built from a list of measured and predicted phases of these elements, in the same method. Most of those were relaxed by a learned potential and then loosely by DFT, which in a few left the potential's cell as it was.", "In our tests the cohesive energies of 22 transition metals missed by 0.4 eV per atom on average, and a compound carries its elements' errors in proportion.", "The states at the Fermi level are averaged over about 0.1 eV.", "The formation energy is relative to ω-Ti (lower in r²SCAN than its usual form), hcp Zn and fcc Al."], "values": {"formation_energy_eV_per_atom": -0.36, "energy_above_hull_meV_per_atom": 28, "cohesive_energy_eV_per_atom": 3.61, "band_gap_eV": 0.0, "states_at_fermi_level_per_eV_per_atom": 0.39, "unenhanced_sommerfeld_coefficient_mJ_per_K2_per_mol_of_atoms": 0.93, "density_g_per_cm3": 5.06, "volume_Å3_per_atom": 15.33, "magnetic_order": "none", "dimensions_of_bonding": 3, "is_polar": false, "nearest_neighbours_Å": {"Zn–Al": 2.45, "Ti–Zn": 2.86}, "neighbours": {"Ti": "6 Zn at 2.86 Å, 6 Al at 2.86 Å and 2 Ti at 2.94 Å", "Zn": "3 Al at 2.45 Å, 6 Ti at 2.86 Å and 2 Zn at 2.94 Å", "Al": "3 Zn at 2.45 Å, 6 Ti at 2.86 Å and 2 Al at 2.94 Å"}, "lowest_mixture_of_other_formulas": [{"formula": "Ti2Zn3Al3", "space_group": "Pmmm", "share_of_atoms": 0.533, "formation_energy_eV_per_atom": -0.397, "structure_is_from": "OQMD"}, {"formula": "TiAl", "space_group": "P4/mmm", "share_of_atoms": 0.267, "formation_energy_eV_per_atom": -0.444, "structure_is_from": "the Materials Project"}, {"formula": "TiZn2", "space_group": "P6_3/mmc", "share_of_atoms": 0.2, "formation_energy_eV_per_atom": -0.29, "structure_is_from": "the Materials Project"}], "energy_above_that_mixture_meV_per_atom": 28}, "structure": {"cell": {"a": 4.249, "c": 2.942}, "sites": [["Ti", "1a", 0, 0, 0], ["Zn", "1d", "1/3", "2/3", 0.5], ["Al", "1f", "2/3", "1/3", 0.5]], "relaxed_in": "r²SCAN", "before_relaxation": {"source": "a calculated one from the Alexandria database", "space_group": "P-6m2", "cell": {"a": 4.279, "c": 2.964}, "sites": [["Ti", "1a", 0, 0, 0], ["Zn", "1d", "1/3", "2/3", 0.5], ["Al", "1f", "2/3", "1/3", 0.5]]}}, "notes_on_the_results": {"notes": ["Another structure of this formula, one built by analogy with a form of HfZnAl, in space group Imma, lies 9 meV per atom below the crystal. That structure has a formation energy of −0.369 eV per atom and 15.2 Å³ per atom, and is listed with 6 atoms in its primitive cell. On its own mesh of k-points, that structure's gap is zero in r²SCAN.", "No state is clearly lower than this one, of those found from six collinear starts."]}, "run_times": {"relaxation_and_ground_state": ["The learned potential PET-MAD, first guess at the structure, which DFT may not use (3 atoms): 12 s on 4 vCPUs (AMD EPYC).", "r²SCAN single point, 8 runs: from 6 s (3 atoms, 768 k-points, light settings) to 30 s (6 atoms, 384 k-points, spin-polarised, light settings) on 4 vCPUs (Intel Xeon), summing to 1.9 min.", "r²SCAN single point (6 atoms, 3,072 k-points, spin-polarised): 24 s on 16 vCPUs (Intel Xeon).", "r²SCAN relaxation (3 atoms, 1,053 k-points, 5 steps): 17 s on 4 vCPUs (Intel Xeon).", "r²SCAN relaxation, 3 runs: from 10 s (3 atoms, 6,144 k-points, 4 steps) to 34 s (6 atoms, 3,072 k-points, spin-polarised, 4 steps) on 16 vCPUs (Intel Xeon), summing to 56 s.", "r²SCAN single point with band energies (3 atoms, 1,053 k-points, bands at 368 k-points): 11 s on 4 vCPUs (Intel Xeon).", "Together these used 32 vCPU-minutes."]}}